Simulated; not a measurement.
{"formula": "Cu3Mg(OH)6Cl2", "space_group": "P-3m1", "property": "the elastic constants, and the bulk, shear and Young's moduli, in a hybrid", "method": {"name": "small strains in a hybrid, starting from the crystal as relaxed in r²SCAN0", "program": "dft", "run_in": "r²SCAN0", "as_run": ["The DFT code strained the relaxed crystal in r²SCAN0. Its stresses aren't corrected for its coarse k-mesh, since we make no such correction for a magnetic insulator."], "by_quantity": ["bulk modulus: r²SCAN0, Hill's mean"], "in_general": "The crystal is strained slightly along each independent direction, in the hybrid that relaxed it and its own magnetic order. Each cell's atoms are relaxed on a coarse k-mesh, and r²SCAN's change of stress on a fine one corrects for that, except in a magnetic or correlated insulator, or where a strain nearly closes r²SCAN's gap. The moduli are Hill's means at 0 K. The DFT code relaxes the crystal and each strained cell's atoms, and gives the stresses. Our own scripts combine them and fit the constants."}, "notes": ["The DFT code strained the relaxed crystal in r²SCAN0. Its stresses aren't corrected for its coarse k-mesh, since we make no such correction for a magnetic insulator."], "structure": {"cell": {"a": 6.222, "c": 5.768}, "sites": [["Cu", "3e", 0.5, 0, 0], ["Mg", "1a", 0, 0, 0], ["O", "6i", 0.1762, 0.8238, 0.1546], ["H", "6i", 0.1979, 0.8021, 0.3164], ["Cl", "2d", "1/3", "2/3", 0.6356]], "relaxed_in": "r²SCAN0", "starting_structure": "a measured one from the Crystallography Open Database"}, "values": {"bulk_modulus_in_GPa": 48, "shear_modulus_in_GPa": 29, "Young's_modulus_in_GPa": 72}, "notes_on_the_results": {"notes": ["Elastic constants in GPa (atoms relaxed under strains of about 1%, x along a and y in the plane of a and b): C₁₁ = 120, C₁₂ = 38.0, C₁₃ = 20.3, C₃₃ = 63.6, C₄₄ = 19.0, C₁₄ = 0.6.", "A polycrystal, by Hill's mean: bulk modulus 48.2 GPa, shear modulus 28.8 GPa, Young's modulus 72.0 GPa, Poisson's ratio 0.25."]}, "run_times": {"this_calculation": ["r²SCAN0 relaxation in a fixed cell for the elastic constants, 5 runs (18 atoms, 36 k-points, spin-polarised): from 30 s (2 steps) to 87 s (5 steps) on 16 vCPUs (AMD EPYC), summing to 4.9 min."]}}